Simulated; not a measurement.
{"formula": "YMg6Al", "space_group": "Amm2", "property": "orbital make-up of the electronic states", "method": {"name": "r²SCAN, with Löwdin's projections of the states", "program": "our DFT code", "known_error": "In our tests on 61 crystals, our DFT code and VASP agreed within 0.05 eV on a centre and 1 point on a share nine times in ten, but another choice of orbitals often changes a share by 10 to 60% of itself, and typically moves a centre by 0.1 eV, or by 0.3 for an early metal's d and 0.7 for a metal's p."}, "notes": ["Our DFT code projects the states on free atoms' orbitals, made orthogonal by Löwdin's method, and our own script averages over energy, so counts and shares are approximate.", "A shell's centre is the mean energy of the middle 80% of its filled states, over all its element's atoms, and its marks are the means around their 10% and 90% points. Its count includes its share of the bonds, so a formally empty shell has one too.", "Energies are from the Fermi level, and states are counted down to −17 eV. A shell may have gaps between its marks, so its centre is a mean and needn't be a level. Weight in a distant band can pull a mark far out, and the centre too.", "Densities of states are of both spins, and are converged to about 5%, except beside narrow peaks and in dips. Those at the Fermi level are averaged over about 0.1 eV, so beside a steep edge they take in its tail.", "The d shell of Y is wide enough to take in part of the neighbours' states, so its weight in the filled states and at the Fermi level can be too high."], "caution": "Some of these results are doubtful; see the notes after them.", "structure": {"cell": {"a": 5.055, "b": 6.217, "c": 11.72}, "sites": [["Y", "2a", 0, 0, 0], ["Mg", "2b", 0.5, 0, 0.1621], ["Mg", "2b", 0.5, 0, 0.636], ["Mg", "4d", 0, 0.2473, 0.7464], ["Mg", "4e", 0.5, 0.2491, 0.3974], ["Al", "2a", 0, 0, 0.4817]], "relaxed_in": "r²SCAN", "starting_structure": "a calculated one from the Alexandria database"}, "values": {"filled_shells": {"Y 4d": {"electrons_per_atom": 2.9, "centre_eV": -1.43, "lower_mark_eV": -3.7, "upper_mark_eV": -0.2}, "Al 3p": {"electrons_per_atom": 3.3, "centre_eV": -2.23, "lower_mark_eV": -4.6, "upper_mark_eV": -0.5}}, "states_at_the_fermi_level_per_eV_per_atom": 0.53, "mean_states_per_eV_per_atom_in_ranges_from_the_fermi_level": {"−1.5 to 0 eV": 0.49, "−0.3 to 0 eV": 0.5, "0 to 0.3 eV": 0.49, "0 to 1.5 eV": 0.49}, "shares_at_the_fermi_level_percent": {"Y 4d": 33, "Al 3p": 13, "the rest": 54}, "states_at_the_fermi_level_per_eV_per_atom_of_its_element": {"Y 4d": 1.39, "Al 3p": 0.55}}, "ground_state": {"method": "r²SCAN", "program": "our DFT code", "energy_above_hull_meV_per_atom": 107, "magnetic_order": "none"}, "notes_on_the_results": {"notes": ["Within 1.5 eV of the Fermi level the density of states, per eV and atom and averaged over about 0.1 eV, is highest (0.58) at +0.65 eV. Within 1.5 eV of the Fermi level it is lowest (0.42) at −0.45 eV.", "The rest of the states lies in shells that aren't named, such as most elements' outer s, or in no orbital, as between the atoms. At the Fermi level it is so large that the named shells are a poor description. Most metals' empty p shells aren't projected on, so their neighbours' counts and shares take in part of that weight.", "The remaining notes are on the crystal's structure and ground state.", "Learned potentials relaxed some other structures of this formula and put them higher, and DFT didn't calculate them, so one may still be lower."]}, "run_times": {"this_property": ["Our DFT code, r²SCAN single point with density of states (8 atoms, 7×7×7 k-mesh, 1,872-point k-mesh for the density of states): 45 s on 16 vCPUs (Intel Xeon)."]}}